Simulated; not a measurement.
{"formula": "SrZrRh", "space_group": "P4/nmm", "property": "electric field gradients and quadrupole couplings", "method": {"name": "r²SCAN", "program": "dft", "known_error": "In our tests on 74 crystals, 83 quadrupole couplings of various elements lay typically 10% from the measured ones, and within 25% four times in five, though small ones can be far off."}, "notes": ["The gradients are for atoms at rest. Vzz is the tensor's principal value of largest size. A coupling is the size of eQVzz/h, for the isotope's tabulated quadrupole moment Q (Stone, IAEA, INDC(NDS)-0833, 2021)."], "caution": "Some of these results are doubtful; see the notes after them.", "structure": {"origin_choice": 2, "cell": {"a": 4.64, "c": 7.528}, "sites": [["Sr", "2c", 0.25, 0.25, 0.36], ["Zr", "2a", 0.75, 0.25, 0], ["Rh", "2c", 0.25, 0.25, 0.8254]], "relaxed_in": "r²SCAN", "starting_structure": "a calculated one from the Alexandria database"}, "values": {"sites": {"Sr": {"Vzz_1e21_V_per_m2": -1.5, "asymmetry": 0.0, "Vzz_axis": "along c (towards a neighbouring Rh)", "isotope": "87Sr", "quadrupole_coupling_size_MHz": 11.1, "highest_NQR_line_MHz": 1.84}, "Zr": {"Vzz_1e21_V_per_m2": 6.55, "asymmetry": 0.0, "isotope": "91Zr", "quadrupole_coupling_size_MHz": 27.9, "highest_NQR_line_MHz": 8.36}, "Rh": {"Vzz_1e21_V_per_m2": -4.14, "asymmetry": 0.0}}}, "ground_state": {"method": "r²SCAN", "program": "dft", "energy_above_hull_meV_per_atom": 103, "magnetic_order": "none"}, "notes_on_the_results": {"notes": ["At Zr and Rh, a coarser mesh of k-points may change the gradient by up to a quarter, or by 0.04 × 10²¹ V/m² where it is small."]}, "run_times": {"this_property": ["r²SCAN single point with electric field gradients (6 atoms, 2,366 k-points): 9 s on 16 vCPUs (AMD EPYC).", "r²SCAN single point with electric field gradients (6 atoms, 1,210 k-points): 19 s on 4 vCPUs (AMD EPYC).", "Together these used 3.7 vCPU-minutes."]}}